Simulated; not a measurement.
{"material": "amorphous Al₅₃Y₂₄Hf₂₃ oxide", "nominal_atomic_percent": {"Al": 20.27, "Hf": 8.8, "O": 61.76, "Y": 9.18}, "how_its_cells_were_made": "The learned potential PET-MAD-S 1.6 cooled 6 melts of about 102 atoms (starting temperature 4000 to 4400 K) at 89 to 97 K/ps, with its pressure corrected to DFT's, to 45% of their starting temperature, and then to 300 K in a few ps. VASP, in r²SCAN+rVV10 without spin, then relaxed each glass's atoms and volume at 0 K. Springs kept the hot anions from pairing. So fast a quench leaves more disorder than a real glass has, and the composition may really crystallise or unmix.", "cell": "Number 6 of 6. One cell's values scatter about the glass's.", "atoms_in_the_cell": {"Al": 21, "Hf": 9, "O": 63, "Y": 9}, "structure": {"method": "A learned potential's quench, last relaxed in r²SCAN+rVV10 by our DFT code.", "cubic_cell_side_angstrom": 10.625, "positions_angstrom": {"Al": [[3.32, 0.94, 0.94], [4.47, 2.06, 5.82], [8.35, 3.94, 4.23], [9.55, 4.87, 0.96], [4.58, 4.78, 5.82], [7.33, 5.79, 2.16], [7.66, 8.85, 4.1], [9.63, 8.18, 1.31], [3.16, 10.02, 3.66], [5.69, 0.38, 8.22], [0.92, 10.08, 1.12], [1.94, 6.71, 1.2], [2.76, 6.75, 8.01], [6.73, 6.22, 4.84], [2.69, 1.45, 8.7], [8.97, 3.22, 7.47], [8.5, 6.96, 9.42], [10.42, 1.84, 9.54], [6.24, 4.54, 7.86], [10.54, 5.63, 8.56], [5.63, 8.29, 2.36]], "Hf": [[5.96, 7.81, 7.39], [5.98, 1.24, 2.47], [1.99, 1.98, 3.64], [2.87, 9.9, 6.72], [4.84, 6.18, 10.44], [7.35, 1.38, 5.35], [0.86, 4.97, 3.51], [9.66, 7.16, 5.76], [4.13, 9.17, 10.16]], "O": [[1.64, 10.01, 2.79], [6.68, 9.74, 2.72], [0.73, 8.11, 0.95], [1.96, 8.28, 7.77], [0.67, 5.37, 1.31], [8.24, 10.38, 4.82], [5.65, 6.02, 1.62], [4.85, 5.95, 4.49], [9.68, 4.15, 2.97], [5.76, 0.81, 6.58], [7.57, 1.31, 1.12], [5.01, 0.09, 0.65], [6.86, 6.71, 8.98], [6.21, 9.36, 8.67], [6.0, 5.84, 6.64], [10.09, 3.07, 0.27], [3.28, 2.22, 7.22], [3.33, 5.16, 0.67], [10.18, 9.07, 6.36], [8.86, 8.48, 10.26], [8.46, 5.61, 5.22], [4.36, 8.51, 6.39], [2.51, 10.13, 0.2], [5.71, 8.27, 0.55], [3.15, 0.71, 5.09], [5.51, 3.47, 6.61], [5.61, 1.68, 4.39], [5.27, 4.55, 9.34], [1.53, 0.24, 7.87], [8.44, 3.0, 5.81], [3.19, 5.65, 6.64], [0.12, 1.38, 3.88], [1.64, 5.62, 8.77], [9.64, 7.08, 7.96], [6.7, 1.19, 9.31], [1.13, 3.53, 4.87], [3.23, 7.56, 0.31], [1.29, 2.63, 8.95], [9.31, 8.1, 4.0], [2.08, 9.13, 5.03], [8.84, 6.64, 1.67], [2.36, 6.36, 2.93], [7.84, 2.21, 3.51], [9.54, 5.65, 9.96], [4.19, 8.64, 3.3], [4.31, 7.31, 8.72], [6.89, 4.78, 3.61], [9.41, 1.69, 8.15], [2.26, 3.7, 2.61], [3.78, 0.88, 2.69], [3.96, 10.59, 8.52], [7.22, 7.93, 5.74], [10.57, 0.24, 10.28], [3.4, 2.07, 10.23], [10.3, 4.37, 7.4], [6.85, 7.34, 3.33], [1.54, 1.56, 1.53], [9.76, 9.9, 1.95], [5.32, 2.89, 1.62], [0.73, 6.33, 5.1], [7.7, 3.88, 8.45], [3.75, 3.49, 4.84], [7.81, 4.46, 1.05]], "Y": [[3.04, 7.22, 4.79], [1.78, 3.81, 6.92], [6.69, 3.05, 10.43], [9.52, 1.73, 2.06], [1.86, 3.57, 0.33], [10.58, 9.88, 4.3], [4.37, 4.54, 2.73], [7.24, 10.09, 0.04], [0.05, 9.36, 8.42]]}}, "density": {"method": "The volume that VASP's r²SCAN+rVV10 gave after the learned potential's quench.", "known_error": "It was 4% from the measured density (root mean square) in 45 oxide glasses and dense films.", "g_per_cm3": 5.51}, "thermal_conductivity": {"method": "Calculated by the harmonic theory of Allen and Feldman, in r²SCAN+rVV10 without spin, by our plane-wave PAW DFT code. That relaxed the cell's atoms again at its volume, to 0.003 eV/Å, and found its force constants by perturbation theory, at 500 eV and Γ. They were interpolated to 4×4×4 wavevectors, with the long-ranged forces of the Born charges. A mode's diffusivity sums its couplings to the others by the heat flux, and we gave that sum's delta function a Gaussian's standard deviation of 1.3 meV, which is four spacings of the lower half of the modes. The modes have Bose–Einstein statistics, and the structure is frozen at every temperature. Anharmonicity, the long free paths of sound waves, any electrons' heat and a film's interfaces are left out.", "known_error": "It usually reads low, and it failed its check on films. For about 55 bulk oxide glasses at room temperature, it gave a median 0.8 of the measured value, and 0.65 to 1.1 for eight in ten. About a quarter of those were measured as diffusivities, which we multiplied by our own heat capacities. For 19 oxide and nitride films the median was 0.8 too, but that range was 0.5 to 1.6, and it predicted the changes between one laboratory's films no better than assuming none. In–Zn and In–Ga–Zn oxides read 0.45 to 0.75, and no oxide of Hf or Zr could be checked. Other temperatures are nearly unchecked, and the cold values can be much lower still, as Si₃N₄'s was at 100 K.", "cautions": ["Some of these results are doubtful; see the notes after them."], "at_300_k_w_per_m_k": 0.939, "along_x_y_and_z_at_300_k_w_per_m_k": [0.925, 0.964, 0.929], "by_temperature_w_per_m_k": {"100 K": 0.409, "150 K": 0.601, "200 K": 0.749, "250 K": 0.859, "300 K": 0.939, "400 K": 1.04, "500 K": 1.1, "600 K": 1.14}, "notes_on_the_results": {"cautions": ["In this cell, some interpolated modes away from Γ are imaginary, and are left out.", "In this cell, halving or doubling the Gaussian changes the value at 100 K by 10%."]}}, "dielectric_response": {"method": "Perturbation theory in r²SCAN+rVV10 by our DFT code, on a shifted 2×2×2 mesh, with the ions' part from the harmonic modes at Γ. One soft mode can dominate that part in a cell.", "known_error": "These weren't themselves checked against measurements. In 356 oxide cells both constants were a median 2% above those of a method in VASP, whose static constant erred by about 25% against measured oxides. That one was 1.6 to 1.8 times too high for five of nine films with much La or Zr, and only 0.4 to 0.6 of the four highest measured constants, those of Nb₂O₅, SrTa₂O₆, LaLuO₃ and a bismuth borate.", "electronic_dielectric_constant": 3.52, "static_dielectric_constant": 15.4, "mean_born_charges_e": {"Al": 2.86, "Hf": 4.55, "O": -2.14, "Y": 3.74}}, "run_times": ["r²SCAN+rVV10 relaxation, perturbation theory with a field and Allen–Feldman sums in our DFT code (102 atoms): 524 s on 16 vCPUs (AMD EPYC)."]}